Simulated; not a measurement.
{"formula": "In3GaF6", "space_group": "Fmmm", "property": "electronic permittivity and Born charges", "method": {"name": "HSE06 perturbation theory, with the ions held, on the structure from r²SCAN", "program": "dft", "known_error": "In our tests of HSE06 on 19 crystals without moments, the electronic permittivity was typically 2% from the measured one, and at worst 35% too low."}, "notes": ["The indices and the reflectance, at normal incidence, hold well below the gap and above the vibrations, and the polarisability is by Clausius and Mossotti's relation. A single permittivity is a mean over directions, and the single index and the reflectance follow from the mean electronic permittivity. The principal indices are listed lowest first, and the birefringence is their spread.", "Tensors have x along a and y in the plane of a and b, and a Born tensor is that of the atom at its site's listed position, with a row for each direction of the field. An element's sites are numbered in the structure's order.", "The remaining notes are on the crystal's structure and ground state.", "The gap of a halide in r²SCAN is typically 25 to 35% too narrow, by our tests."], "caution": "Some of these results are doubtful; see the notes after them.", "structure": {"cell": {"a": 7.45, "b": 8.954, "c": 10.651}, "sites": [["In", "4a", 0, 0, 0], ["In", "8f", 0.25, 0.25, 0.25], ["Ga", "4b", 0, 0, 0.5], ["F", "8h", 0, 0.2887, 0], ["F", "16n", 0.1813, 0, 0.3739]], "relaxed_in": "r²SCAN", "starting_structure": "a calculated one from the Alexandria database"}, "values": {"electronic_permittivity": 4.36, "refractive_index": 2.09, "principal_refractive_indices": [1.912, 1.93, 2.39], "birefringence": 0.478, "reflectance_below_the_gap": 0.124, "electronic_polarisability_Å3_per_formula_unit": 22.4, "electronic_permittivity_tensor": [[5.71, 0, 0], [0, 3.66, 0], [0, 0, 3.73]], "born_charges_e": [{"site": "In1", "mean": 1.82, "tensor": [[2.4, 0, 0], [0, 2.13, 0], [0, 0, 0.93]]}, {"site": "In2", "mean": 1.75, "tensor": [[0.58, 0, 0], [0, 2.69, 0], [0, 0, 1.98]]}, {"site": "Ga", "mean": 3.52, "tensor": [[3.88, 0, 0], [0, 3.45, 0], [0, 0, 3.24]]}, {"site": "F1", "mean": -1.55, "tensor": [[-1.11, 0, 0], [0, -2.25, 0], [0, 0, -1.27]]}, {"site": "F2", "mean": -1.44, "tensor": [[-1.3, 0, 0.28], [0, -1.61, 0], [0.01, 0, -1.39]]}]}, "ground_state": {"method": "r²SCAN", "program": "dft", "energy_above_hull_meV_per_atom": 96, "magnetic_order": "none"}, "notes_on_the_results": {"notes": ["Where the gap without exact exchange is narrow or closed, as it is here, HSE06's electronic permittivity can be far off.", "The structure's stability wasn't tested in HSE06. In r²SCAN a vibration at Γ is imaginary, at 61i cm⁻¹."]}, "run_times": {"this_property": ["HSE06 single point (10 atoms, 4×4×4 k-mesh): 15 s on 16 vCPUs (Intel Xeon).", "HSE06 DFPT permittivity and Born charges with their ground state (10 atoms, 4×4×4 k-mesh, 8×8×8 k-mesh for the field's response in a reduced basis, 2×2×2 k-mesh for the exact exchange in that response): 10 min on 32 vCPUs (AMD EPYC).", "Together these used 5.4 vCPU-hours."]}}